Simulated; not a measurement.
{"formula": "YMg2PaS6", "space_group": "R3", "property": "relaxed structure and formation energy", "method": {"name": "r²SCAN", "program": "dft", "known_error": "On compounds of Pa to Cm in our tests, with or without rVV10, it missed over 50 measured formation enthalpies by 0.07 to 0.08 eV per atom and 147 volumes by 2.2% on average. Its competing phases and elements may have used any of our builds. Put on one zero, their energies agreed within 0.13 meV per atom in nine of ten, but about one magnetic run in fifty ended in another state."}, "notes": ["A learned potential took the relaxation's first steps, and DFT finished it. No distortion of lower symmetry was looked for, except any that an order of spins or orbitals brings, so the crystal may be unstable against one.", "The values with spin–orbit coupling rest on a further run, with no atom moved. All the others leave it out. With Pa to Cm we haven't tested the coupling's effect on the formation energy against measurement, and it can differ much between functionals and between programs.", "The hull is built from a list of measured and predicted phases of these elements, in the same method. Most of those were relaxed by a learned potential and then loosely by DFT, which in a few left the potential's cell as it was.", "In our tests the cohesive energies of 22 transition metals missed by 0.4 eV per atom on average, and a compound carries its elements' errors in proportion.", "In our tests the cohesive energies of Th to Cm missed by up to 1 eV per atom.", "A label such as Mg1 counts that element's sites, in the structure's order.", "Our list of phases has no other structure of this formula, so none was compared.", "Few compounds of Pa have been made, so a missing competing phase is likelier than usual.", "Protactinium has no stable isotope, so this crystal is radioactive.", "The gap in r²SCAN is typically 20 to 30% too narrow, by our tests.", "With spin–orbit coupling a gap in r²SCAN is usually too narrow, so it needn't be nearer the real one than the gap without."], "structure": {"cell": {"a": 6.638, "c": 18.111}, "sites": [["Y", "3a", 0, 0, 0], ["Mg", "3a", 0, 0, 0.1952], ["Mg", "3a", 0, 0, 0.6998], ["Pa", "3a", 0, 0, 0.5052], ["S", "9b", 0.0237, 0.673, 0.7671], ["S", "9b", 0.0393, 0.3523, 0.2662]], "relaxed_in": "r²SCAN", "before_relaxation": {"source": "a calculated one from the Alexandria database", "space_group": "R3", "cell": {"a": 6.666, "c": 18.163}, "sites": [["Y", "3a", 0, 0, 0], ["Mg", "3a", 0, 0, 0.1946], ["Mg", "3a", 0, 0, 0.6997], ["Pa", "3a", 0, 0, 0.5054], ["S", "9b", 0.023, 0.6718, 0.7668], ["S", "9b", 0.0393, 0.3529, 0.266]]}}, "values": {"formation_energy_eV_per_atom": -1.852, "energy_above_hull_meV_per_atom": 39, "cohesive_energy_eV_per_atom": 5.02, "band_gap_eV": 2.16, "gap_is_direct": true, "least_direct_gap_eV": 2.16, "density_g_per_cm3": 4.04, "volume_Å3_per_atom": 23.04, "magnetic_order": "none", "formation_energy_with_spin_orbit_eV_per_atom": -1.859, "band_gap_with_spin_orbit_eV": 1.96, "least_direct_gap_with_spin_orbit_eV": 1.98, "dimensions_of_bonding": 3, "is_polar": true, "nearest_neighbours_Å": {"Mg–S": 2.56, "Pa–S": 2.65, "Y–S": 2.7}, "neighbours": {"Y": "6 S (3 at 2.70 and 3 at 2.76 Å) [YS₆ octahedron, angles 81 to 101°]", "Mg1": "6 S (3 at 2.57 and 3 at 2.69 Å) [MgS₆ octahedron, angles 84 to 97°]", "Mg2": "6 S (3 at 2.56 and 3 at 2.72 Å) [MgS₆ octahedron, angles 80 to 99°]", "Pa": "6 S at 2.65 Å [PaS₆ octahedron, angles 83 to 98°]", "S1": "2 Mg at 2.56 and 2.69 Å, 1 Pa at 2.65 Å and 1 Y at 2.76 Å", "S2": "2 Mg at 2.57 and 2.72 Å, 1 Pa at 2.65 Å and 1 Y at 2.70 Å"}, "shortest_distances_of_other_pairs_Å": {"Mg–Pa": 3.53, "Y–Mg": 3.53}, "lowest_mixture_of_other_formulas": [{"formula": "MgS", "space_group": "Fm-3m", "share_of_atoms": 0.4, "formation_energy_eV_per_atom": -1.677, "structure_is_from": "the Materials Project"}, {"formula": "Pa2S5", "space_group": "C2/c", "share_of_atoms": 0.35, "formation_energy_eV_per_atom": -1.766, "structure_is_from": "Alexandria"}, {"formula": "Y2S3", "space_group": "Ia-3", "share_of_atoms": 0.25, "formation_energy_eV_per_atom": -2.408, "structure_is_by_analogy": true}], "energy_above_that_mixture_meV_per_atom": 39}, "notes_on_the_results": {"notes": ["Through its 6 S, Y shares a face with 1 Mg, edges with 3 Mg, and corners with 3 Mg and 6 Pa. Through its 6 S, Mg1 shares a face with 1 Y, edges with 3 Pa, and corners with 3 Y and 6 Mg (Mg–S–Mg 133 to 138°). Through its 6 S, Mg2 shares a face with 1 Pa, edges with 3 Y, and corners with 6 Mg (Mg–S–Mg 133 to 138°) and 3 Pa. Through its 6 S, Pa shares a face with 1 Mg, edges with 3 Mg, and corners with 6 Y and 3 Mg.", "The formation energy is relative to hcp Y (ferromagnetic in r²SCAN, unlike the real metal; the moments lower that metal by about 40 meV per Y atom), hcp Mg, tetragonal Pa and orthorhombic S₈.", "The Y₂S₃ in the mixture lies 9 meV per atom below a measured form, which is in space group P2_1/m (COD 4030479).", "No moments survive from a start with parallel spins.", "The band gap is direct, at a point near k = (0.55, −0.27, 0.16). The conduction bands are as low at the zone-boundary point k = (0.5, 0, 0.5), to within 0.01 eV. Here k is in the reciprocal axes of the conventional cell."]}, "run_times": {"relaxation_and_ground_state": ["The learned potential PET-MAD, first guess at the structure, which DFT may not use (10 atoms): 10 s on 4 vCPUs (AMD EPYC).", "r²SCAN single point, 3 runs (10 atoms): from 8 s (3×3×3 k-mesh) to 21 s (196 k-points) on 4 vCPUs (Intel Xeon), summing to 46 s.", "r²SCAN relaxation (10 atoms, 50 k-points, 5 steps): 20 s on 4 vCPUs (Intel Xeon).", "r²SCAN single point with band energies, 2 runs (10 atoms, 50 k-points): 20 s (bands at 31 k-points) and 29 s (bands at 65 k-points) on 4 vCPUs (Intel Xeon).", "r²SCAN+SOC single point with band energies, 2 runs (10 atoms, 3×3×3 k-mesh): 9 s (bands at 9 k-points) and 17 s (with a search for the band edges over many further k-points) on 16 vCPUs (Intel Xeon).", "Together these used 15 vCPU-minutes."]}}